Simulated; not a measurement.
{"formula": "NbO2", "space_group": "I4_1/a", "property": "the elastic constants, and the bulk, shear and Young's moduli, in a hybrid", "method": {"name": "small strains in a hybrid, starting from the crystal as relaxed in PBE0", "program": "dft", "run_in": "PBE0", "as_run": ["The DFT code strained the relaxed crystal in PBE0. Its stresses are corrected for a coarse k-mesh by runs of r²SCAN."], "in_general": "The crystal is strained slightly along each independent direction, in the hybrid that relaxed it and its own magnetic order. Each cell's atoms are relaxed on a coarse k-mesh, and r²SCAN's change of stress on a fine one corrects for that, except in a magnetic or correlated insulator, or where a strain nearly closes r²SCAN's gap. The moduli are Hill's means at 0 K. The DFT code relaxes the crystal and each strained cell's atoms, and gives the stresses. Our own scripts combine them and fit the constants."}, "notes": ["The DFT code strained the relaxed crystal in PBE0. Its stresses are corrected for a coarse k-mesh by runs of r²SCAN."], "structure": {"origin_choice": 2, "cell": {"a": 13.715, "c": 5.938}, "sites": [["Nb", "16f", 0.1142, 0.125, 0.4732], ["Nb", "16f", 0.125, 0.3855, 0.2201], ["O", "16f", 0.0131, 0.3746, -0.0059], ["O", "16f", 0.0252, 0.3753, 0.5007], ["O", "16f", 0.1251, 0.0244, 0.7501], ["O", "16f", 0.1248, 0.0134, 0.2554]], "relaxed_in": "PBE0", "starting_structure": "a measured one from the Crystallography Open Database"}, "values": {"bulk_modulus_in_GPa": 243, "shear_modulus_in_GPa": 101, "Young's_modulus_in_GPa": 265}, "notes_on_the_results": {"notes": ["Elastic constants in GPa (atoms relaxed under strains of about 1%, x along a and y in the plane of a and b): C₁₁ = 435, C₁₂ = 104, C₁₃ = 175, C₃₃ = 411, C₄₄ = 95.7, C₆₆ = 61.7, C₁₆ = −0.2.", "A polycrystal, by Hill's mean: bulk modulus 243 GPa, shear modulus 101 GPa, Young's modulus 265 GPa, Poisson's ratio 0.32.", "Held at the hybrid's lattice and not its own, and with its atoms relaxed, r²SCAN gives a bulk modulus of 251 GPa and a shear modulus of 92.3 GPa."]}, "run_times": {"this_calculation": ["r²SCAN relaxation in a fixed cell for the elastic constants, 5 runs (48 atoms, 160 k-points): from 2.8 min (7 steps) to 13 min (8 steps) on 16 vCPUs, summing to 27 min.", "PBE0 relaxation in a fixed cell for the elastic constants, 4 runs (48 atoms, 3 k-points): from 36 s (5 steps) to 69 s (7 steps) on 16 vCPUs, summing to 3.1 min.", "r²SCAN single point for the elastic constants, 4 runs (48 atoms, 3 k-points): 6 s each on 4 vCPUs (AMD EPYC), summing to 24 s.", "r²SCAN single point for the elastic constants, 4 runs (48 atoms, 160 k-points): 33 s to 3.1 min each on 16 vCPUs, summing to 6.6 min.", "Together these used 9.7 vCPU-hours."]}}